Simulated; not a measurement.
{"formula": "Sc2Si2O7", "space_group": "Fd-3m", "property": "core-level shift in X-ray photoemission", "of": {"line": "Sc 2p", "reference": "scandium, in space group 194"}, "method": {"name": "r²SCAN without spin–orbit coupling, with a core electron taken out of one atom in a supercell of 88 atoms, and the valence electrons relaxed (ΔSCF). Our own script subtracts the reference crystal's result", "program": "VASP 6.6.1, with our DFT code and pydefect 0.10.1 for a charged supercell's images", "known_error": "In our tests on 16 lines of oxides with a gap, 11 shifts were 0.4 to 1.5 eV above the measured ones, by 1.1 on average, and the others, which were Ti's and those of the narrow-gap Bi₂O₂Se, were up to 0.8 below them."}, "notes": ["The hole leaves the supercell charged. The screening part includes a correction of +0.53 eV for its periodic images, with the electrons' permittivity of 4.1 that our DFT code gives in r²SCAN.", "Counted from the valence band's top, as the known error's measurements of such crystals are too, a shift tells as much of that top as of the atom's charge. Counted from the Fermi level, as most spectra are, the line would lie higher by up to that top's real distance from the conduction band. The top is r²SCAN's, whose error differs between kinds of state, so a small shift between two crystals with unlike tops may be the functional's.", "A positive shift is a higher binding energy than the reference's. The initial-state part is from the level's depth in the ground state, and the screening part is positive where the hole is screened less well than in the reference. Satellites, vibrations and surfaces are left out.", "The level's depth is from the crystal's own cell, and the screening part from two runs of the supercell with the same settings, with the hole and without. There the hole's atom is a species of its own, and the others may have softer PAW files.", "The reference was calculated at its measured structure.", "The remaining notes are on the crystal's structure and ground state.", "The measured crystal that matches it was made under high pressure, and may be only metastable at normal pressure.", "A real form can lie above another if it is made at high pressure or temperature. DFT can also misrank two forms, as r²SCAN puts rutile above anatase, and hcp Co above bcc.", "The gap in r²SCAN is typically 20 to 30% too narrow, by our tests."], "caution": "The crystal's structure or ground state is in some doubt; see the notes after the results.", "structure": {"origin_choice": 2, "cell": {"a": 9.286}, "sites": [["Sc", "16c", 0, 0, 0], ["Si", "16d", 0.5, 0.5, 0.5], ["O", "8a", 0.125, 0.125, 0.125], ["O", "48f", 0.4261, 0.125, 0.125]], "relaxed_in": "r²SCAN", "starting_structure": "a measured one from the Crystallography Open Database"}, "values": {"binding_energy_from_the_valence_band_top_eV": 399.37, "binding_energy_shift_eV": 1.07, "initial_state_part_eV": -1.45, "screening_part_eV": 2.51, "counted_from": "the valence band's top", "reference_counted_from": "the Fermi level"}, "ground_state": {"method": "r²SCAN", "program": "our DFT code", "energy_above_hull_meV_per_atom": 68, "magnetic_order": "none"}, "notes_on_the_results": {"notes": ["The remaining notes are on the crystal's structure and ground state.", "The crystal lies 68 meV per atom above another structure of this formula, a measured one (COD 1528085) in space group C2/m."]}, "run_times": {"this_property": ["Our DFT code, r²SCAN DFPT permittivity and Born charges with their ground state (22 atoms, 4×4×4 k-mesh, further k-points of its own for the field's response): 10 s on 16 vCPUs (AMD EPYC).", "pydefect, image-charge correction: 2 s on 4 vCPUs (Intel Xeon).", "Its runs, timed or not, include those on its reference."]}}